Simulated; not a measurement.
{"formula": "Sr", "space_group": "Im-3m", "property": "Bader charges", "method": {"name": "r²SCAN, with Bader's analysis of the density", "program": "our DFT code", "known_error": "In our tests on over 100 crystals, our DFT code's and VASP's mean charges of an element differed by 0.01 e in the median, and by about 0.3 e at most, in perchlorates, where our DFT code's match a calculation with all the electrons."}, "notes": ["A Bader charge is not an oxidation state: in a salt it's usually smaller, and in an alloy it also counts how the atoms share the space.", "Our own script averages the atoms' charges, and gives any maximum of the density on a bond between two like atoms of a non-metal or metalloid to those atoms.", "Electrons between the atoms, as in an electride, count as an atom's unless the density has a maximum there.", "The remaining notes are on the crystal's structure and ground state.", "A real form can lie above another if it is made at high pressure or temperature. DFT can also misrank two forms, as r²SCAN puts rutile above anatase, and hcp Co above bcc."], "caution": "The crystal's structure or ground state is in some doubt; see the notes after the results.", "values": {"mean_charges_e": {"Sr": 0.0}, "mean_basin_volumes_Å3": {"Sr": 55.6}}, "structure": {"cell": {"a": 4.81}, "sites": [["Sr", "2a", 0, 0, 0]], "relaxed_in": "r²SCAN", "starting_structure": "a measured one from the Crystallography Open Database"}, "ground_state": {"method": "r²SCAN", "program": "our DFT code", "energy_above_hull_meV_per_atom": 18, "magnetic_order": "none"}, "notes_on_the_results": {"notes": ["The remaining notes are on the crystal's structure and ground state.", "Another structure of this formula, a measured one (COD 9008484) in space group Fm-3m, lies 16 meV per atom below the crystal."]}, "run_times": {"this_property": ["Our DFT code, r²SCAN single point with Bader charges (1 atom, 16×16×16 k-mesh): 2 s on 4 vCPUs (AMD EPYC)."]}}